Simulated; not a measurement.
{"what": "The least recoil energy that knocks F off a surface, as in sputtering and in the ion step of plasma atomic layer etching", "surface": "fluorinated bixbyite In₂O₃(111), with 3.4 bridging F per nm²", "kick": "It's given to the F atom, along the outward normal.", "series": "Other records change the material, its ending, the modifier, its coverage, the kicked atoms or the angle.", "method": "Born–Oppenheimer molecular dynamics in plane-wave PAW DFT, with r²SCAN in VASP, a cutoff of 400 eV and no dipole correction. It has Γ alone, Gaussian smearing of 0.08 eV, whose free energy it follows, and the PAW files F, In_d and O.", "search": "The kicked atoms are given one common velocity, and the rest start still, at 0 K. Velocity Verlet moves them on VASP's forces, with no thermostat and a time step that keeps each move under about 0.1 Å. As bonds stretch, the electrons are solved again from spin-polarised starts, and a lower state is taken. A trial near the threshold then goes back to about where that state became the lower. The energy that it still gains is added to the outward motion of the kicked atoms and their ligands. A trial ends once the leading atom has turned back, or has come clear, with whatever it carries, by 2.5 Å more than the covalent radii's sum and at least 4 Å, or by 0.8 Å less once it's over the whole slab and pulled by under 0.2 eV/Å. One that does neither in 1.6 ps or 700 steps, or that nears the slab's next image, counts as not leaving. One that is clear counts as leaving if it has energy to spare. That is its kinetic energy along the normal, less the binding that remains and the numerical drift of the total energy, of which a hot molecule, or one with atoms that weren't kicked, is charged only its rise's share. The binding comes from the slab and the fragment calculated apart, each neutral and as it stands. Kicks are tried until one that takes it off and one that doesn't lie within 6%. That assumes that a stronger kick never does less, which can fail where the atom runs into others or can take them with it. Where that seemed likely, a weaker kick was tried too.", "limits": "This is one site and one direction, and counts only the first flight. What leaves is taken to be neutral, and the electrons stay in their lowest state that was found. Their total spin is free to change, which a real flight may be too quick for, and would then cost more. There are no vibrations, which would spread the threshold, and no spin–orbit coupling, which would lower it for a heavy open-shell atom. It isn't the ion energy at which sputtering begins, since an ion passes on only part of its energy, and that has to be turned outwards.", "check_against_measurements": "Three thresholds in r²SCAN were checked against electron-beam damage. A threshold's largest part is the energy to free an atom, which was checked by 24 elements' cohesive energies, without zero-point or spin–orbit terms. In r²SCAN those are a mean of 0.36 eV (6%) off, and the differences between elements 0.51 eV (25%), of which 94% have the right sign. The three thresholds meet the marks that were set beforehand, and those differences miss theirs, of 20%. Neither check has a surface of this sort, so it's unchecked.", "slab": "In₄₈F₁₂O₆₆, over 178 Å². The slab was cut from the bulk crystal, with 3 trilayers, of which the lowest is held. Some of the top layer's O were each exchanged for two F, at places that were sought with the learned potential PET-MAD and ranked in r²SCAN+rVV10. Its back has the same ending, which is held too. Its lattice is r²SCAN+rVV10's, from our DFT code. Its free atoms were relaxed in r²SCAN in VASP, to a largest force of 0.04 eV/Å.", "threshold_in_r²SCAN": {"eV": 5.11, "between_eV": [5.014, 5.29], "found": "where the spare energy vanishes, by interpolation", "the_F_leaves_just_above_it_as": "F", "ratio_to_the_frozen_removal_energy": 0.98}, "doubts": ["Some of these results are doubtful; see the notes after them."], "the_kicked_atoms": {"about": "In r²SCAN, before the kick. Bonds are judged by distance, up to 1.25 times the covalent radii's sum, but none is counted between a compound's cations, and only one for an H on a non-metal. Bader's charges scatter by about 0.1 e between like atoms.", "kicked_mass_Da": 19.0, "depth_of_the_F_under_the_highest_atom_Å": 0.0, "bonds_to_the_rest_Å": {"F–In": [2.21, 2.28]}, "Bader_charges_e": {"the_kicked_F": -0.78, "mean_of_the_atoms_that_hold_it": {"In": 1.98}}, "the_slab's_gap_on_these_k_points_eV": 1.75}, "frozen_removal_energy": {"about": "The energy to take the kicked atoms far away with every atom frozen, theirs and the slab's, as single points on the r²SCAN structure. The slab and the free atoms are each neutral, and each the lowest that a few starting spins led to. The other methods start from r²SCAN's electronic states, and only rVV10 has long-range dispersion. Nothing relaxes, so it's more than a desorption energy.", "eV": {"r²SCAN": 5.19, "r²SCAN+rVV10": 5.24, "PBEsol": 5.03, "RPBE": 4.61, "HSE06": 5.11}, "the_methods": "agree that it costs energy", "spread_eV": 0.63, "spread_%_of_r²SCAN's": 12.1, "moments_in_r²SCAN_μB": {"free F": 1, "the slab that is left": 0.23}, "note": "A level of the slab's is partly filled, by the smearing or at only some k-points, so its moment isn't an isolated vacancy's."}, "trials_in_r²SCAN": [{"kick_eV": 5.014, "outcome": "F comes clear, but would fall back", "after_fs": 71, "steps_calculated": 35, "highest_rise_Å": 3.07, "kinetic_energy_along_the_normal_eV": 0.71, "binding_that_remains_eV": 0.81, "spare_eV": -0.09, "gained_by_changes_of_spin_state_eV": 0.02, "drift_of_the_total_energy_%_of_the_kick": -0.2}, {"kick_eV": 5.29, "outcome": "F leaves", "after_fs": 63, "steps_calculated": 34, "highest_rise_Å": 3.01, "kinetic_energy_along_the_normal_eV": 1.01, "binding_that_remains_eV": 0.85, "spare_eV": 0.16, "gained_by_changes_of_spin_state_eV": 0.02, "drift_of_the_total_energy_%_of_the_kick": 0.1}, {"kick_eV": 7.572, "outcome": "F leaves", "after_fs": 44, "steps_calculated": 34, "highest_rise_Å": 3.04, "kinetic_energy_along_the_normal_eV": 3.27, "binding_that_remains_eV": 0.84, "spare_eV": 2.41, "gained_by_changes_of_spin_state_eV": 0.02, "drift_of_the_total_energy_%_of_the_kick": 0.2}], "the_slowest_flight_that_left": {"about": "In r²SCAN, after the kick of 5.29 eV. The rise, the kinetic energy and the pull are along the normal, for the centre of mass of the kicked atoms with any ligands that hung on them, less any that have broken away. Their moment is that within the PAW spheres, which hold only part of it.", "columns": ["fs", "rise_Å", "kinetic_energy_eV", "the_cell's_potential_energy_eV", "pull_back_eV_per_Å", "moment_μB"], "rows": [[7.51, 0.54, 4.6, 0.69, 2.16, 0.0], [15.91, 1.07, 3.35, 1.89, 2.3, 0.0], [24.12, 1.51, 2.41, 2.77, 1.9, 0.0], [35.95, 2.04, 1.63, 3.5, 1.1, 0.25], [50.0, 2.57, 1.22, 3.84, 0.49, 0.4], [63.13, 3.01, 1.01, 3.91, 0.31, 0.46]], "hardest_pull_eV_per_Å": 2.38, "at_a_rise_of_Å": 0.89, "as_F_comes_clear": {"angle_from_the_normal_deg": 10, "kinetic_energy_of_its_sideways_motion_eV": 0.03, "kinetic_energy_of_the_slab_eV": 0.34, "largest_move_of_an_atom_of_the_slab_Å": 0.31}}, "least_energy_of_a_particle_that_could_give_the_kick": {"about": "By the kinematics of one elastic head-on collision, from the r²SCAN threshold. They hold only for one direct hit from behind the atom, as by an electron that has crossed a thin foil, and aren't thresholds for a plasma's ions.", "an_ion_eV": {"He": 8.89, "Ne": 5.12, "Ar": 5.85, "Kr": 8.48, "Xe": 11.6}, "an_electron_keV": 42.5}, "tests_of_the_method": {"The frozen removal energy in r²SCAN on a shifted 2×2 mesh": {"eV": 5.41, "difference_eV": 0.21, "difference_%": 4.1}}, "structure": {"about": "In Å, with atoms counted from 0.", "cell": [[14.324, 0.0, 0.0], [-7.162, 12.405, 0.0], [0.0, 0.0, 22.6]], "symbols": ["F", "F", "F", "F", "F", "F", "O", "O", "O", "O", "O", "O", "O", "O", "O", "In", "In", "In", "In", "In", "In", "In", "In", "In", "In", "In", "In", "In", "In", "In", "In", "O", "O", "O", "O", "O", "O", "O", "O", "O", "O", "O", "O", "O", "O", "O", "O", "O", "O", "O", "O", "O", "O", "O", "O", "In", "In", "In", "In", "In", "In", "In", "In", "In", "In", "In", "In", "In", "In", "In", "In", "O", "O", "O", "O", "O", "O", "O", "O", "O", "O", "O", "O", "O", "O", "O", "O", "O", "O", "O", "O", "O", "O", "O", "O", "In", "In", "In", "In", "In", "In", "In", "In", "In", "In", "In", "In", "In", "In", "In", "In", "O", "O", "O", "O", "O", "O", "O", "O", "O", "F", "F", "F", "F", "F", "F"], "positions": [[5.206, 8.733, 2.0], [12.12, 3.526, 2.0], [4.151, 0.143, 2.001], [1.662, 9.144, 2.285], [-1.592, 9.274, 2.285], [-0.077, 6.39, 2.285], [0.23, 12.391, 2.653], [3.451, 6.006, 2.653], [-3.689, 6.41, 2.653], [7.274, 6.145, 2.839], [8.844, 3.03, 2.839], [5.36, 3.228, 2.839], [8.93, 9.038, 2.889], [10.521, 0.148, 2.889], [2.026, 3.216, 2.889], [3.485, 8.084, 3.189], [-1.586, 11.382, 3.19], [-1.907, 5.341, 3.19], [5.366, 5.315, 3.258], [9.079, 5.097, 3.258], [7.034, 1.99, 3.258], [10.812, 2.217, 3.339], [6.994, 8.256, 3.339], [3.672, 1.93, 3.34], [-0.003, 8.269, 3.432], [1.789, 11.287, 3.535], [1.715, 5.209, 3.535], [-3.512, 8.311, 3.536], [-5.401, 10.977, 3.654], [5.042, 11.591, 3.654], [0.352, 2.24, 3.654], [12.827, 1.309, 3.797], [6.772, 10.455, 3.797], [1.878, 0.639, 3.798], [3.502, 10.012, 4.106], [-3.265, 10.432, 4.107], [-0.246, 4.362, 4.107], [5.2, 7.438, 4.201], [5.278, 0.785, 4.202], [11.001, 4.179, 4.202], [1.661, 7.307, 4.317], [-0.001, 10.191, 4.318], [-1.668, 7.31, 4.318], [7.315, 2.242, 5.343], [5.44, 4.944, 5.343], [8.718, 5.217, 5.343], [10.549, 1.846, 5.556], [3.481, 2.341, 5.555], [7.445, 8.213, 5.557], [1.931, 4.874, 5.725], [-3.91, 8.291, 5.726], [1.971, 11.643, 5.726], [0.288, 2.02, 5.845], [5.263, 11.647, 5.846], [-5.562, 11.14, 5.845], [10.494, 4.055, 6.22], [5.423, 1.284, 6.221], [5.559, 7.062, 6.22], [6.885, 10.179, 6.18], [2.06, 0.874, 6.178], [12.531, 1.349, 6.181], [7.156, 4.134, 6.396], [-0.005, 4.139, 6.332], [3.574, 10.332, 6.331], [-3.58, 10.335, 6.331], [3.82, 4.212, 6.503], [8.756, 1.206, 6.505], [8.897, 6.981, 6.505], [1.785, 6.924, 6.49], [0.271, 10.49, 6.49], [-2.061, 7.394, 6.49], [1.89, 9.024, 6.821], [-0.294, 6.254, 6.819], [-1.603, 9.532, 6.819], [-3.259, 12.371, 6.962], [5.179, 9.038, 6.965], [-1.929, 3.397, 6.964], [3.76, 6.425, 7.159], [10.843, 5.932, 7.16], [6.876, 0.046, 7.16], [5.596, 3.034, 7.418], [8.889, 3.331, 7.416], [6.988, 6.034, 7.418], [1.663, 0.974, 8.331], [7.171, 10.476, 8.333], [12.649, 0.957, 8.335], [3.332, 4.08, 8.514], [9.026, 7.476, 8.515], [9.12, 0.849, 8.516], [0.252, 3.928, 8.559], [-3.889, 10.218, 8.56], [3.631, 10.661, 8.559], [-1.872, 7.63, 8.867], [0.38, 10.211, 8.868], [1.489, 6.97, 8.869], [-0.351, 6.034, 9.022], [2.11, 9.087, 9.025], [-1.764, 9.691, 9.021], [-3.663, 12.354, 9.148], [-1.71, 3.058, 9.149], [5.367, 9.398, 9.15], [0.0, 0.0, 9.198], [10.649, 6.344, 9.374], [7.328, 0.008, 9.374], [3.503, 6.053, 9.375], [7.277, 6.283, 9.511], [5.237, 3.161, 9.512], [8.961, 2.958, 9.51], [1.893, 2.926, 9.5], [8.748, 9.3, 9.498], [10.84, 0.178, 9.499], [-2.017, 5.056, 9.812], [3.792, 8.132, 9.814], [-1.778, 11.624, 9.811], [8.964, 5.052, 9.93], [5.462, 5.238, 9.932], [7.052, 2.115, 9.931], [10.893, 2.252, 10.071], [3.662, 1.842, 10.071], [6.925, 8.309, 10.072], [0.058, 1.88, 10.384], [5.51, 11.503, 10.381], [-5.558, 11.425, 10.381], [-4.126, 8.145, 10.701], [2.173, 4.757, 10.702], [1.957, 11.904, 10.701]], "held_atoms": [0, 1, 2, 3, 4, 5, 6, 7, 8, 9, 10, 11, 12, 13, 14, 15, 16, 17, 18, 19, 20, 21, 22, 23, 24, 25, 26, 27, 28, 29, 30, 31, 32, 33, 34, 35, 36, 37, 38, 39, 40, 41, 42], "kicked_atoms": [123], "direction_of_the_kick": [0, 0, 1], "moves_of_over_0.2_Å_by_the_end_of_the_trial_at_5.29_eV": {"O 87": [0.18, 0.08, 0.24], "F 123": [-0.27, 0.01, 3.01]}}, "notes_on_the_results": {"doubts": ["At 5.014 eV much binding remained where the trajectory stopped, 0.81 eV (16% of the kick). That usually means that the fragment still shares charge with the slab, which r²SCAN exaggerates. Any further loss to the slab is neglected.", "At 5.29 eV much binding remained where the trajectory stopped, 0.85 eV (16% of the kick). That usually means that the fragment still shares charge with the slab, which r²SCAN exaggerates. Any further loss to the slab is neglected."]}, "run_times": ["r²SCAN relaxation in VASP (126 atoms): 1,113 s on 32 vCPUs (AMD EPYC).", "single point in VASP (r²SCAN), 7 runs (125 to 126 atoms): 167 to 1,425 s each on 32 vCPUs (AMD EPYC, Intel Xeon).", "single points of a free atom or molecule in VASP, in several spin states (r²SCAN) (1 atoms): 45 s on 16 vCPUs (AMD EPYC).", "a leg of a r²SCAN trajectory in VASP, 9 runs (126 atoms): 1,848 to 6,795 s each on 32 vCPUs (AMD EPYC, Intel Xeon).", "single points in VASP (r²SCAN, r²SCAN+rVV10, PBEsol, RPBE), 2 runs (125 to 126 atoms): 310 to 317 s each on 32 vCPUs (AMD EPYC).", "single points of a free atom or molecule in VASP, in several spin states (r²SCAN, r²SCAN+rVV10, PBEsol, RPBE) (1 atoms): 59 s on 16 vCPUs (AMD EPYC).", "r²SCAN single point in VASP, with Bader's charges by critic2 (126 atoms): 297 s on 32 vCPUs (AMD EPYC).", "single points in VASP (r²SCAN, HSE06), 2 runs (125 to 126 atoms): 1,625 to 1,777 s each on 32 vCPUs (AMD EPYC).", "single points of a free atom or molecule in VASP, in several spin states (r²SCAN, HSE06) (1 atoms): 47 s on 16 vCPUs (AMD EPYC)."]}